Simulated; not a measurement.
{"formula": "GaRuSbO6", "space_group": "P4_2nm", "property": "relaxed structure and formation energy", "method": {"name": "r²SCAN", "program": "dft", "known_error": "On oxides and halides in our tests, it missed measured formation enthalpies by 0.07 eV per atom and volumes by 1% on average. Its competing phases and elements may have used any of our builds. Put on one zero, their energies agreed within 0.13 meV per atom in nine of ten, but about one magnetic run in fifty ended in another state."}, "notes": ["A learned potential took the relaxation's first steps, and DFT finished it. No distortion of lower symmetry was looked for, except any that an order of spins or orbitals brings, so the crystal may be unstable against one.", "The values with spin–orbit coupling rest on a further run, with no atom moved and the spins started along c. All the others leave it out.", "The hull is built from a list of measured and predicted phases of these elements, in the same method. Most of those were relaxed by a learned potential and then loosely by DFT, which in a few left the potential's cell as it was.", "In our tests the cohesive energies of 22 transition metals missed by 0.4 eV per atom on average, and a compound carries its elements' errors in proportion.", "A label such as O1 counts that element's sites, in the structure's order.", "Our list of phases has no other structure of this formula, so none was compared.", "Its gap is called direct or indirect in the zone of the magnetic cell, which is twice as large as the crystal's primitive cell and folds its bands.", "The magnetic orders were compared without spin–orbit coupling, which is strong on Ru, and can change which is lowest.", "r²SCAN can choose the wrong magnetic order, or give one to a crystal that really has none."], "caution": "Some of these results are doubtful; see the notes after them.", "values": {"formation_energy_eV_per_atom": -1.588, "energy_above_hull_meV_per_atom": 9, "cohesive_energy_eV_per_atom": 4.78, "band_gap_eV": 0.83, "gap_is_direct": false, "least_direct_gap_eV": 0.93, "density_g_per_cm3": 6.67, "volume_Å3_per_atom": 10.74, "magnetic_order": "antiferromagnetic", "kind_of_order_is_decided_in_this_method": true, "net_moment_μB_per_formula_unit": 0.0, "formation_energy_with_spin_orbit_eV_per_atom": -1.584, "band_gap_with_spin_orbit_eV": 0.82, "dimensions_of_bonding": 3, "is_polar": true, "nearest_neighbours_Å": {"Ga–O": 1.96, "Ru–O": 1.97, "Sb–O": 1.99}, "neighbours": {"Ga": "6 O (2 at 1.96, 2 at 1.97 and 2 at 1.99 Å) [GaO₆ octahedron, angles 78 to 101°]", "Ru": "6 O (2 at 1.97, 2 at 1.99 and 2 at 2.00 Å) [RuO₆ octahedron, angles 77 to 102°]", "Sb": "6 O (2 at 1.99 and 4 at 2.00 Å) [SbO₆ octahedron, angles 78 to 102°]", "O1": "1 Ga at 1.96 Å, 1 Sb at 1.99 Å and 1 Ru at 2.00 Å", "O2": "1 Ga at 1.97 Å, 1 Ru at 1.99 Å and 1 Sb at 2.00 Å", "O3": "1 Ru at 1.97 Å, 1 Ga at 1.99 Å and 1 Sb at 2.00 Å"}, "shortest_distances_of_other_pairs_Å": {"Ga–Sb": 3.09, "Ga–Ru": 3.09, "Ru–Sb": 3.09}, "lowest_mixture_of_other_formulas": [{"formula": "GaSbO4", "space_group": "I4_1md", "share_of_atoms": 0.667, "formation_energy_eV_per_atom": -1.797, "structure_is_from": "OQMD"}, {"formula": "RuO2", "space_group": "P4_2/mnm", "share_of_atoms": 0.333, "formation_energy_eV_per_atom": -1.193, "structure_is_from": "the Materials Project"}], "energy_above_that_mixture_meV_per_atom": 9}, "structure": {"cell": {"a": 4.57, "c": 9.261}, "sites": [["Ga", "2a", 0, 0, 0], ["Ru", "2a", 0, 0, 0.3334], ["Sb", "2a", 0, 0, 0.6668], ["O", "4c", 0.1922, 0.1922, 0.1643], ["O", "4c", 0.1949, 0.1949, 0.4994], ["O", "4c", 0.1956, 0.1956, 0.8336]], "relaxed_in": "r²SCAN", "before_relaxation": {"source": "a calculated one from the Alexandria database", "space_group": "P4_2nm", "cell": {"a": 4.637, "c": 9.377}, "sites": [["Ga", "2a", 0, 0, 0], ["Ru", "2a", 0, 0, 0.3337], ["Sb", "2a", 0, 0, 0.6674], ["O", "4c", 0.1909, 0.1909, 0.1651], ["O", "4c", 0.194, 0.194, 0.4985], ["O", "4c", 0.1954, 0.1954, 0.8344]]}}, "notes_on_the_results": {"notes": ["Through its 6 O, Ga shares edges with 1 Ru and 1 Sb, and corners with 4 Ru and 4 Sb. Through its 6 O, Ru shares edges with 1 Ga and 1 Sb, and corners with 4 Ga and 4 Sb. Through its 6 O, Sb shares edges with 1 Ga and 1 Ru, and corners with 4 Ga and 4 Ru.", "The formation energy is relative to α-Ga, hcp Ru, rhombohedral Sb and O₂ molecules.", "Without a U, the gap in r²SCAN of a compound with moments on an open d shell can be several times too narrow."]}, "run_times": {"relaxation_and_ground_state": ["The learned potential PET-MAD, first guess at the structure, which DFT may not use (18 atoms): 10 s on 4 vCPUs (Intel Xeon).", "r²SCAN single point, 8 runs (18 atoms): from 12 s (100 k-points, light settings) to 41 s (200 k-points, spin-polarised) on 4 vCPUs (AMD EPYC), summing to 3.6 min.", "r²SCAN single point, 8 runs (spin-polarised): from 10 s (36 atoms, 75 k-points, light settings) to 43 s (36 atoms, 100 k-points) on 16 vCPUs (AMD EPYC), summing to 2.8 min.", "r²SCAN relaxation (18 atoms, 100 k-points, spin-polarised, 6 steps): 24 s on 16 vCPUs (AMD EPYC).", "r²SCAN single point with band energies, 4 runs (36 atoms, spin-polarised): from 22 s (32 k-points, bands at 13 k-points) to 49 s (100 k-points, bands at 40 k-points) on 16 vCPUs (AMD EPYC), summing to 2.5 min.", "r²SCAN+SOC single point with band energies (36 atoms, 32 k-points, bands at 13 k-points): 4.7 min on 16 vCPUs (AMD EPYC).", "Together these used 3.0 vCPU-hours."]}}